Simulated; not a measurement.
{"formula": "Ra2CuMn(P2O7)2", "space_group": "P1", "property": "Bader charges", "method": {"name": "r²SCAN+U (U = 1.7 eV on Mn), with Bader's analysis of the density", "program": "our DFT code", "known_error": "In our tests on over 100 crystals, our DFT code's and VASP's mean charges of an element differed by 0.01 e in the median, and by about 0.3 e at most, in perchlorates, where our DFT code's match a calculation with all the electrons."}, "notes": ["Sites are numbered by element in the order of the structure's list, and are given only where an element's atoms differ by 0.05 e or more.", "A Bader charge is not an oxidation state: in a salt it's usually smaller, and in an alloy it also counts how the atoms share the space.", "Our own script averages the atoms' charges, and gives any maximum of the density on a bond between two like atoms of a non-metal or metalloid to those atoms.", "The values leave out spin–orbit coupling.", "The remaining notes are on the crystal's structure and ground state.", "Nearly all the compounds of Ra from which the hull is built are copies of like elements' compounds, so a missing competing phase is likelier than usual.", "r²SCAN binds monovalent Cu in oxides too weakly against divalent Cu and the metal, by about 0.1 eV for each Cu atom in our test against measurement. So it makes Cu₂O unstable against CuO and Cu, though the real one is stable.", "r²SCAN+U can choose the wrong magnetic order, or give one to a crystal that really has none."], "caution": "The crystal's structure or ground state is in some doubt; see the notes after the results.", "structure": {"cell": {"a": 5.337, "b": 7.516, "c": 7.76, "alpha": 102.7, "beta": 91.12, "gamma": 94.13}, "sites": [["Ra", "1a", 0, 0, 0], ["Ra", "1a", 0.4154, 0.5495, 0.8603], ["Cu", "1a", 0.0161, 0.1329, 0.5315], ["Mn", "1a", 0.4061, 0.3887, 0.3356], ["P", "1a", 0.501, 0.9674, 0.3366], ["P", "1a", 0.5081, 0.039, 0.7072], ["P", "1a", 0.9167, 0.5088, 0.1485], ["P", "1a", 0.9279, 0.5864, 0.5315], ["O", "1a", 0.1127, 0.437, 0.5243], ["O", "1a", 0.1402, 0.3897, 0.1302], ["O", "1a", 0.2822, 0.1573, 0.7174], ["O", "1a", 0.2987, 0.1098, 0.3508], ["O", "1a", 0.4448, 0.8104, 0.184], ["O", "1a", 0.4825, 0.8971, 0.5177], ["O", "1a", 0.5006, 0.931, 0.8492], ["O", "1a", 0.6585, 0.5069, 0.5394], ["O", "1a", 0.6691, 0.3917, 0.1372], ["O", "1a", 0.7588, 0.154, 0.7127], ["O", "1a", 0.7643, 0.0653, 0.3389], ["O", "1a", 0.9242, 0.6275, 0.0144], ["O", "1a", 0.9464, 0.6449, 0.3416], ["O", "1a", 1.0002, 0.7537, 0.6722]], "relaxed_in": "r²SCAN+U (U = 1.7 eV on Mn)", "starting_structure": "a guess, made by putting other elements into another crystal's structure, with its cell estimated from like compounds, by learned potentials and a fit to DFT's volumes"}, "values": {"mean_charges_e": {"Ra": 1.74, "Cu": 1.3, "Mn": 1.59, "P": 3.86, "O": -1.56}, "charges_of_unlike_sites_e": {"O1": -1.57, "O2": -1.58, "O3": -1.51, "O4": -1.52, "O5": -1.56, "O6": -1.61, "O7": -1.57, "O8": -1.57, "O9": -1.57, "O10": -1.5, "O11": -1.5, "O12": -1.58, "O13": -1.61, "O14": -1.57}, "mean_basin_volumes_Å3": {"Ra": 27.2, "Cu": 10.6, "Mn": 11.3, "P": 2.8, "O": 15.4}}, "ground_state": {"method": "r²SCAN+U", "program": "our DFT code", "energy_above_hull_meV_per_atom": 5, "magnetic_order": "antiferromagnetic"}, "notes_on_the_results": {"notes": ["The remaining notes are on the crystal's structure and ground state.", "The crystal has moments on Cu, which has no U, and in our tests on such compounds the gap in r²SCAN+U was typically a third of HSE06's."]}, "run_times": {"this_property": ["Our DFT code, r²SCAN+U single point with Bader charges (44 atoms, 72 k-points, spin-polarised): 4.6 min on 16 vCPUs (Intel Xeon)."]}}